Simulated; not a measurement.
{"formula": "KHg2PdBr8", "space_group": "P-1", "property": "effective masses", "method": {"name": "r²SCAN+rVV10 without spin–orbit coupling or phonons, as the bare bands' conductivity masses, averaged over each edge's carriers at 300 K", "program": "The DFT code and BoltzTraP2 26.3.1", "known_error": "We have no test on magnets or on bands as narrow as its holes', whose masses depend strongly on the functional, and whose real carriers often hop as small polarons."}, "notes": ["A carrier's mass is the harmonic mean over directions.", "The distance to the next band is the least at one k-point, among the states within 0.1 eV of the edge.", "Spin–orbit coupling on its heavy atoms can change the masses markedly.", "The moments are held in their order, which a real crystal may have lost at 300 K. Another order, even of nearly the same energy, can halve or double a heavy mass.", "The remaining notes are on the crystal's structure and ground state.", "Without a U, the gap in r²SCAN+rVV10 of a compound with moments on an open d shell can be several times too narrow.", "r²SCAN+rVV10 can choose the wrong magnetic order, or give one to a crystal that really has none."], "caution": "Some of these results are doubtful; see the notes after them.", "structure": {"cell": {"a": 6.65, "b": 6.53, "c": 9.103, "alpha": 111.22, "beta": 92.46, "gamma": 102.19}, "sites": [["K", "1a", 0, 0, 0], ["Hg", "2i", 0.5163, 0.2816, 0.771], ["Pd", "1b", 0, 0, 0.5], ["Br", "2i", 0.0789, 0.6786, 0.2271], ["Br", "2i", 0.2198, 0.884, 0.6667], ["Br", "2i", 0.3071, 0.2767, 0.4854], ["Br", "2i", 0.4942, 0.2815, 0.0876]], "relaxed_in": "r²SCAN+rVV10", "starting_structure": "a calculated one from the Alexandria database"}, "values": {"electron_mass_mₑ": 1.6, "electron_masses_by_direction_mₑ": {"along [110]": 0.62, "at 3° from [1−10]": 5.2, "at 2° from the normal to the ab plane": 11}, "electron_density_of_states_mass_mₑ": 3.7, "effective_density_of_conduction_states_at_300_K_per_cm3": 1.8e+20, "distance_to_the_next_conduction_band_of_its_spin_eV": 0.11, "hole_mass_mₑ": 5.3, "hole_masses_by_direction_mₑ": {"at 5° from [011]": 2.6, "at 9° from [110]": 8.0, "at 18° from [1−11]": 20}, "hole_density_of_states_mass_mₑ": 7.4, "effective_density_of_valence_states_at_300_K_per_cm3": 5.1e+20, "distance_to_the_next_valence_band_of_its_spin_eV": 0.27}, "ground_state": {"method": "r²SCAN+rVV10", "program": "dft", "energy_above_hull_meV_per_atom": 47, "magnetic_order": "antiferromagnetic"}, "notes_on_the_results": {"notes": ["The gap of these bands, 0.70 eV, is well under HSE06's, 1.49, so their edges may be other states than the real ones, or have other shapes.", "The magnetic cell is twice as large as the crystal's primitive cell. That folds the bands, so the next band can be the same one, brought from another wavevector.", "The remaining notes are on the crystal's structure and ground state.", "The crystal's relaxation moved far from the starting structure."]}, "run_times": {"this_property": ["r²SCAN+rVV10 single point with band energies, 6 runs (24 atoms, 60 k-points, spin-polarised): from 67 s (bands at 43 k-points) to 6.0 min (bands at 320 k-points) on 16 vCPUs (Intel Xeon), summing to 18 min.", "BoltzTraP2, band interpolation and Boltzmann transport (24 atoms, 10 bands, 554 irreducible k-points): 5 s on 4 vCPUs (Intel Xeon).", "Together these used 4.7 vCPU-hours."]}}